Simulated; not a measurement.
{"formula": "V4O9", "space_group": "C2/m", "property": "effective masses", "method": {"name": "r²SCAN+U without spin–orbit coupling or phonons, as the bare bands' conductivity masses, averaged over each edge's carriers at 300 K", "program": "The DFT code and BoltzTraP2 26.3.1"}, "notes": ["A carrier's mass is the harmonic mean over directions.", "The distance to the next band is the least at one k-point, among the states within 0.1 eV of the edge.", "A density-of-states mass is that of one band with both spins which would hold as many carriers.", "The moments are held in their order, which a real crystal may have lost at 300 K. Another order, even of nearly the same energy, can halve or double a heavy mass.", "Values are capped at 50 mₑ. A heavier mass is only rough, and the interpolation's noise can make it far too light.", "These masses can depend strongly on the U, and with the same U two codes differed by a quarter in one of our tests. Real carriers in such a crystal may hop as small polarons, which are left out.", "The remaining notes are on the crystal's structure and ground state.", "r²SCAN+U can choose the wrong magnetic order, or give one to a crystal that really has none.", "A U can give moments to a compound with one d electron that really has none, as it does the metal SrVO₃, and VO₂, whose ions really pair.", "With a U, an order of the d orbitals can distort a crystal far more than it really does."], "caution": "Some of these results are doubtful; see the notes after them.", "values": {"electron_mass_mₑ": 5.8, "electron_masses_by_direction_mₑ": {"along a": 3.8, "along b": 4.5, "along c": 31}, "electron_density_of_states_mass_mₑ": 3.7, "effective_density_of_conduction_states_at_300_K_per_cm3": 1.8e+20, "conduction_bottom_at": "Γ", "distance_to_the_next_conduction_band_of_its_spin_eV": 0.0, "distance_to_the_conduction_bottom_of_the_other_spin_eV": 0.02, "hole_mass_mₑ": 8.7, "hole_masses_by_direction_mₑ": {"along a": 3.4, "along b": 19, "along c": "over 50"}, "hole_density_of_states_mass_mₑ": 5.0, "effective_density_of_valence_states_at_300_K_per_cm3": 2.8e+20, "valence_top_at": "Γ", "distance_to_the_next_valence_band_of_its_spin_eV": 0.0, "distance_to_the_valence_top_of_the_other_spin_eV": 1.85}, "structure": {"cell": {"a": 8.198, "b": 10.354, "c": 16.524, "beta": 90.28}, "sites": [["V", "4i", 0.1406, 0, 0.3479], ["V", "4i", 0.1555, 0, 0.1069], ["V", "4i", 0.2105, 0, 0.578], ["V", "4i", 0.2222, 0, 0.8767], ["V", "8j", 0.0175, 0.2874, 0.6488], ["V", "8j", 0.0195, 0.2855, 0.8535], ["O", "4i", 0.1207, 0, 0.2512], ["O", "4i", 0.1837, 0, 0.4821], ["O", "4i", 0.1894, 0, 0.0118], ["O", "4i", 0.2419, 0, 0.7809], ["O", "8j", 0.0332, 0.1236, 0.8859], ["O", "8j", 0.0394, 0.1224, 0.6191], ["O", "8j", 0.0402, 0.2859, 0.25], ["O", "8j", 0.1188, 0.3655, 0.094], ["O", "8j", 0.1259, 0.3688, 0.4031], ["O", "8j", 0.1961, 0.3618, 0.6426], ["O", "8j", 0.1996, 0.36, 0.8592]], "relaxed_in": "r²SCAN+U (U = 1 eV on V)", "starting_structure": "a calculated one from the Materials Project"}, "ground_state": {"method": "r²SCAN+U", "program": "dft", "energy_above_hull_meV_per_atom": 1, "magnetic_order": "ferromagnetic", "kind_of_order_is_decided_in_this_method": false}, "notes_on_the_results": {"notes": ["Holes, whose edge lies at Γ: 3.43 mₑ along a, 18.7 along b and 43000 along c, with a harmonic mean of 8.69. Their density-of-states mass, that of one band with both spins which would hold as many carriers as all their valleys do, is 4.96 mₑ. At the edge's own wavevector, the next band of its spin lies 0.01 eV lower. Among the states within 0.1 eV of the edge, that vertical distance falls to zero. The other spin's edge lies about 1.85 eV lower.", "The gap of these bands, 1.20 eV, is well under HSE06's, 2.35, but HSE06 can overstate the gaps of such compounds, so either may be the nearer.", "The remaining notes are on the crystal's structure and ground state.", "The crystal's relaxation began in space group Cmcm with 52 atoms in the primitive cell, and didn't keep that symmetry.", "The magnetic order is undecided, since the lowest states are too close to rank with confidence.", "The gap depends on the order: in r²SCAN+U and on the same k-points, another state, with opposed spins and no net moment, has a gap that is 0.08 eV wider."], "on_the_method": {"known_error": "We have no test on magnets or on bands as narrow as its electrons' and holes', whose masses depend strongly on the functional and the U, and whose real carriers often hop as small polarons."}}, "run_times": {"this_property": ["r²SCAN+U single point with band energies, 7 runs (52 atoms, 60 k-points, spin-polarised): from 70 s (bands at 1 k-point) to 5.4 min (bands at 170 k-points) on 16 vCPUs (AMD EPYC), summing to 27 min.", "BoltzTraP2, band interpolation and Boltzmann transport (52 atoms, 22 bands, 175 irreducible k-points): 4 s on 4 vCPUs (AMD EPYC).", "Together these used 7.2 vCPU-hours."]}}